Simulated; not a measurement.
{"material": "I4/mmm SrGa₄(112) on Pm-3m HfRu(100)", "family": "joints between two conductors", "design": {"substrate": "HfRu", "film": "SrGa4", "fit": 1}, "method": "One abrupt interface between two stoichiometric slabs in vacuum, at 0 K, with the film strained to the substrate. Indices are on the axes of each space group's standard setting. Each crystal was relaxed beforehand in r²SCAN+rVV10 in VASP. The learned potential PET-MAD ranked its faces and endings, and with D3 chose the arrangement, and but for magnetic metals and some other magnets set the film's thinning and inner displacements and each slab's far face, which DFT holds as they are. r²SCAN+rVV10 in our DFT code (PAW, 480 eV, dipole correction) relaxed up to 6 Å on each side of the interface, and the same atoms of each slab alone, for up to three pairs of endings. The values are those of the pair with the highest work of separation less the cost of its two cuts, which is the potential's less what the bare slabs gain in DFT.", "check_against_measurements": {"summary": "The works were compared with published values for 30 pairs. The 6 pairs of solid elements, whose values rest on estimated surface energies, were 0.27 J/m² off (root mean square), but the 24 of a metal on a carbide, nitride or boride, mostly measured as liquid drops and then raised by 28% (the median by which the solid metals' calculated surface energies exceed their liquids' measured surface tensions), were 1.3 J/m² too high on average, and their differences hardly beat predicting none (1.15 against 1.26 J/m²). The work functions of 41 faces, nearly all of elements, were 0.31 eV off, and 0.11 eV too low on average. Works between other compounds, and the distance, are unchecked. About a fifth of the library was added after this comparison: most of its magnets, ordered alloys and semimetals, every crystal of over 24 atoms, and those with Pr, Nd or a noble gas.", "properties": {"work of separation": {"bar": "missed, with an error in a change of 1.18 J/m², against a bar of 0.45 and 1.44 for predicting no change", "least_change_taken_as_resolved": "1.45 J/m²"}, "contact potential": {"bar": "missed, with an error in a change of 0.41 eV, against a bar of 0.30 and 0.82 for predicting no change", "least_change_taken_as_resolved": "0.45 eV"}}}, "warnings": ["Nothing tests how far the two crystals would react in time, or whether this interface could be grown. Other faces, endings or oxygen contents can give very different values."], "caution": "Some of these results are doubtful; see the notes after them.", "substrate": {"formula": "HfRu", "space_group": "Pm-3m", "lattice_lengths_A": [3.219, 3.219, 3.219], "face": "(100)", "cells_in_the_ending": 1, "outer_planes_before_relaxing": "Ru, Hf at 1.6 Å", "on_the_relaxed_bare_face": "each element's outermost atom lies at a depth of 0.0 Å for Ru and 1.3 Å for Hf", "bare_work_function_eV": 4.02}, "film": {"formula": "SrGa4", "space_group": "I4/mmm", "lattice_lengths_A": [4.405, 4.405, 10.643], "face": "(112)", "cells_in_the_ending": 1, "outer_planes_before_relaxing": "Ga, SrGa₂ at 0.6 Å, Ga at 1.3 Å, Ga at 2.7 Å", "on_the_relaxed_bare_face": "each element's outermost atom lies at a depth of 0.0 Å for Ga and 0.5 Å for Sr", "note": "The lattice lengths are the unstrained crystal's, and the bare levels the strained film's.", "bare_work_function_eV": 3.86}, "fit": "1 cell of SrGa₄(112) on 4 of HfRu(100), with [1-10] along [010], in 41.5 Å² and 57 atoms; the film is strained by +4.4% and +3.4% in the plane and −2.1% along its normal", "values": {"work_of_separation_J_per_m2": 3.73, "shortest_distance_across_A": 2.53, "contact_potential_eV": -0.16}, "standard_errors": {}, "definitions": {"work_of_separation_J_per_m2": "The energy to part the interface into two relaxed slabs, with the film still strained.", "shortest_distance_across_A": "The shortest distance between an atom of the substrate and one of the film.", "contact_potential_eV": "The film's work function less the substrate's, on the bare faces that join."}, "search": ["the learned potential PET-MAD, with D3's dispersion, relaxed 32 placings of 2 pairs of endings, and has a work of separation of 3.97 J/m² for this one", "HfRu ends, before relaxing and in one cell of its face, in Ru, Hf at 1.6 Å", "SrGa₄ ends, before relaxing and in one cell of its face, in Ga, SrGa₂ at 0.6 Å, Ga at 1.3 Å, Ga at 2.7 Å"], "other_endings": ["in the same DFT with HfRu ending in Hf, Ru at 1.6 Å, which ranks 0.68 J/m² behind: contact potential −0.55 eV and work of separation 2.81 J/m², with a bare work function of 4.41 eV for HfRu and Ga–Hf nearest across (its joined cell's furthest atom, of Ga, moved 1.79 Å; less sure, for a rearranged joined cell)"], "bonding": "shortest distance across 2.53 Å (Ga–Ru, the film's atom first); contacts within 1.17 times their covalent radii and 0.7 Å of both atoms' shortest: Ga–Ru 28.9 per nm² at 2.53–2.71 Å, Ga–Hf 7.2 per nm² at 2.84–2.93 Å, Sr–Ru 4.8 per nm² at 3.20 Å, Sr–Hf 2.4 per nm² at 3.70 Å", "structure": {"cell_A": [[6.439, 0.0, 0.0], [0.0, 6.439, 0.0], [0.0, 0.0, 38.4]], "symbols": "Hf Ru Hf Ru Hf Ru Hf Ru Hf Ru Hf Ru Hf Ru Hf Ru Hf Ru Hf Ru Hf Ru Hf Ru Hf Ru Hf Ru Hf Ru Hf Ru Ga Sr Ga Ga Ga Ga Sr Ga Ga Ga Ga Sr Ga Ga Ga Ga Sr Ga Ga Ga Ga Sr Ga Ga Ga", "substrate_atoms": 32, "positions_from_the_learned_potential_A": [[0.0, 0.0, 7.03], [1.61, 1.61, 8.57], [0.0, 6.44, 10.25], [1.61, 1.61, 11.86], [6.44, 0.0, 13.49], [1.61, 1.62, 15.07], [6.44, 0.01, 16.74], [1.57, 1.58, 18.29], [0.0, 3.22, 7.03], [1.61, 4.83, 8.57], [0.0, 3.22, 10.25], [1.61, 4.83, 11.86], [6.44, 3.22, 13.49], [1.61, 4.83, 15.06], [6.44, 3.22, 16.71], [1.59, 4.87, 18.25], [3.22, 0.0, 7.03], [4.83, 1.61, 8.57], [3.22, 6.44, 10.25], [4.83, 1.61, 11.86], [3.22, 6.44, 13.49], [4.82, 1.62, 15.07], [3.22, 0.02, 16.74], [4.87, 1.58, 18.28], [3.22, 3.22, 7.03], [4.83, 4.83, 8.57], [3.22, 3.22, 10.25], [4.83, 4.83, 11.86], [3.22, 3.22, 13.52], [4.82, 4.83, 15.06], [3.22, 3.21, 16.84], [4.85, 4.86, 18.24], [0.01, 1.75, 31.37], [3.23, 3.15, 30.96], [1.8, 6.37, 30.95], [4.65, 6.37, 30.93], [0.01, 4.37, 30.56], [3.21, 0.54, 28.79], [0.0, 1.69, 28.17], [4.85, 4.93, 28.35], [1.58, 4.92, 28.33], [3.23, 2.86, 27.64], [6.42, 5.34, 26.27], [3.22, 0.01, 25.62], [1.56, 3.24, 25.63], [4.89, 3.22, 25.61], [0.02, 1.12, 24.96], [3.21, 3.81, 23.65], [0.0, 4.89, 22.74], [4.7, 1.62, 23.13], [1.75, 1.62, 23.12], [3.23, 6.09, 22.28], [0.0, 1.7, 21.29], [3.22, 3.16, 20.49], [6.44, 6.32, 19.63], [3.22, 6.38, 19.63], [6.44, 3.37, 19.52]], "relaxed_positions_A": [[0.0, 0.0, 7.03], [1.61, 1.61, 8.57], [0.0, 6.44, 10.25], [1.61, 1.61, 11.86], [6.44, -0.0, 13.48], [1.62, 1.61, 15.06], [6.44, 0.01, 16.71], [1.55, 1.57, 18.27], [0.0, 3.22, 7.03], [1.61, 4.83, 8.57], [0.0, 3.22, 10.25], [1.61, 4.83, 11.86], [6.44, 3.22, 13.48], [1.62, 4.82, 15.05], [6.44, 3.21, 16.69], [1.59, 4.86, 18.21], [3.22, 0.0, 7.03], [4.83, 1.61, 8.57], [3.22, 6.44, 10.25], [4.83, 1.61, 11.86], [3.22, 6.44, 13.49], [4.82, 1.61, 15.06], [3.22, 0.01, 16.73], [4.89, 1.57, 18.27], [3.22, 3.22, 7.03], [4.83, 4.83, 8.57], [3.22, 3.22, 10.25], [4.83, 4.83, 11.86], [3.22, 3.22, 13.5], [4.82, 4.82, 15.05], [3.22, 3.21, 16.79], [4.85, 4.86, 18.21], [0.01, 1.81, 31.4], [3.22, 3.21, 30.98], [1.8, 6.43, 30.98], [4.65, 6.43, 30.96], [0.01, 4.43, 30.58], [3.21, 0.6, 28.82], [-0.0, 1.75, 28.2], [4.85, 4.99, 28.38], [1.58, 4.98, 28.36], [3.23, 2.92, 27.67], [6.42, 5.4, 26.3], [3.22, 0.07, 25.65], [1.55, 3.3, 25.66], [4.88, 3.28, 25.63], [0.02, 1.18, 24.99], [3.21, 3.85, 23.63], [-0.0, 4.88, 22.85], [4.7, 1.64, 23.11], [1.74, 1.64, 23.09], [3.22, 6.1, 22.23], [-0.01, 1.65, 21.23], [3.22, 3.17, 20.49], [6.44, 6.25, 19.63], [3.22, 6.36, 19.62], [6.44, 3.39, 19.52]], "largest_force_eV_per_A": 0.023}, "notes_on_the_results": {"warnings": ["The joined cell has rearranged, moving an atom of Ga in SrGa₄ by 1.8 Å, and another search could end elsewhere."]}, "run_times": ["structure search with the learned potential PET-MAD and D3 (57 atoms): 161 s on 16 vCPUs (AMD EPYC).", "r²SCAN+rVV10 relaxation of a slab in our DFT code, 5 runs (25 to 57 atoms): 43 to 795 s each on 16 vCPUs (AMD EPYC, Intel Xeon).", "r²SCAN+rVV10 single point of a slab in our DFT code, 5 runs (25 to 57 atoms): 35 to 424 s each on 16 vCPUs (Intel Xeon)."]}